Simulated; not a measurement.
{"formula": "Co3Zn2", "space_group": "R-3m", "property": "relaxed structure and formation energy", "method": {"name": "r²SCAN", "program": "dft", "known_error": "On magnetic metals in our tests, it missed measured formation enthalpies by 0.08 eV per atom and volumes by 2% on average. Its competing phases and elements may have used any of our builds. Put on one zero, their energies agreed within 0.13 meV per atom in nine of ten, but about one magnetic run in fifty ended in another state."}, "notes": ["A learned potential took the relaxation's first steps, and DFT finished it. No distortion of lower symmetry was looked for, except any that an order of spins or orbitals brings, so the crystal may be unstable against one.", "The hull is built from a list of measured and predicted phases of these elements, in the same method. Most of those were relaxed by a learned potential and then loosely by DFT, which in a few left the potential's cell as it was.", "In our tests the cohesive energies of 22 transition metals missed by 0.4 eV per atom on average, and a compound carries its elements' errors in proportion.", "The states at the Fermi level are averaged over about 0.1 eV.", "A label such as Co1 counts that element's sites, in the structure's order.", "The formation energy is relative to ferromagnetic fcc Co (lower in r²SCAN than its usual form) and hcp Zn.", "Our list of phases has no other structure of this formula, so none was compared.", "r²SCAN puts the magnetic metals Cr, Fe and Co too low in energy beside many of their compounds, so one that has been made can seem unstable, most of all where that element is among its competing phases. In our tests, the formation energies of CoSb, Co₂P, Zr₂Co, HfCo₂, FeGe, FeSi and Cr₃Si lay about 0.1 to 0.2 eV per atom above measured ones, but those of Pt's alloys with Cr or Fe (CrPt₃, FePt, FePt₃ and Fe₃Pt) lay about as far below.", "r²SCAN can give a metal moments that are too large, or that the real one lacks, and can choose the wrong order."], "caution": "Some of these results are doubtful; see the notes after them.", "values": {"formation_energy_eV_per_atom": 0.04, "energy_above_hull_meV_per_atom": 86, "cohesive_energy_eV_per_atom": 3.38, "band_gap_eV": 0.0, "states_at_fermi_level_per_eV_per_atom": 0.55, "unenhanced_sommerfeld_coefficient_mJ_per_K2_per_mol_of_atoms": 1.31, "density_g_per_cm3": 8.7, "volume_Å3_per_atom": 11.75, "magnetic_order": "ferrimagnetic", "kind_of_order_is_decided_in_this_method": false, "net_moment_μB_per_formula_unit": 1.59, "dimensions_of_bonding": 3, "is_polar": false, "nearest_neighbours_Å": {"Co–Co": 2.43, "Zn–Zn": 2.55}, "neighbours": {"Co1": "6 Co at 2.55 Å and 6 Zn at 2.59 Å [cuboctahedron]", "Co2": "9 Co (3 at 2.43 and 6 at 2.55 Å) and 3 Zn at 2.58 Å [cuboctahedron]", "Zn": "6 Zn at 2.55 Å and 6 Co (3 at 2.58 and 3 at 2.59 Å) [cuboctahedron]"}, "lowest_mixture_of_other_formulas": [{"formula": "Co2Zn3", "space_group": "P4_132", "share_of_atoms": 0.667, "formation_energy_eV_per_atom": -0.069, "structure_is_from": "our own calculations"}, {"formula": "Co", "share_of_atoms": 0.333}], "energy_above_that_mixture_meV_per_atom": 86}, "structure": {"cell": {"a": 2.548, "c": 31.326}, "sites": [["Co", "3a", 0, 0, 0], ["Co", "6c", 0, 0, 0.1975], ["Zn", "6c", 0, 0, 0.4015]], "relaxed_in": "r²SCAN", "before_relaxation": {"source": "a calculated one from the Alexandria database", "space_group": "R-3m", "cell": {"a": 2.581, "c": 31.185}, "sites": [["Co", "3a", 0, 0, 0], ["Co", "6c", 0, 0, 0.1972], ["Zn", "6c", 0, 0, 0.401]]}}, "notes_on_the_results": {"notes": ["The magnetic order is undecided, since the lowest states are too close to rank with confidence."]}, "run_times": {"relaxation_and_ground_state": ["The learned potential PET-OMat, first guess at the structure, which DFT may not use (5 atoms): 8 s on 4 vCPUs (Intel Xeon).", "r²SCAN single point, 14 runs: from 5 s (5 atoms, 196 k-points, spin-polarised) to 30 s (5 atoms, 1,600 k-points, spin-polarised) on 4 vCPUs, summing to 3.0 min.", "r²SCAN single point, 5 runs (spin-polarised, light settings): from 8 s (10 atoms, 484 k-points) to 32 s (20 atoms, 400 k-points) on 16 vCPUs (AMD EPYC), summing to 72 s.", "r²SCAN relaxation, 4 runs (spin-polarised): from 7 s (5 atoms, 675 k-points, 6 steps) to 36 s (10 atoms, 405 k-points, 7 steps) on 16 vCPUs, summing to 60 s.", "r²SCAN single point with band energies (5 atoms, 1,600 k-points, bands at 438 k-points, spin-polarised): 16 s on 16 vCPUs (AMD EPYC).", "Together these used 52 vCPU-minutes."]}}